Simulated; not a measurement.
{"formula": "Sc6Pd5Si", "space_group": "Cmmm", "property": "relaxed structure and formation energy", "method": {"name": "r²SCAN", "program": "dft", "known_error": "On alloys and other crystals with few anions or none in our tests, it missed measured formation enthalpies by 0.05 eV per atom and volumes by 1.5% on average. Its competing phases and elements may have used any of our builds. Put on one zero, their energies agreed within 0.13 meV per atom in nine of ten, but about one magnetic run in fifty ended in another state."}, "notes": ["A learned potential took the relaxation's first steps, and DFT finished it. No distortion of lower symmetry was looked for, except any that an order of spins or orbitals brings, so the crystal may be unstable against one.", "The hull is built from a list of measured and predicted phases of these elements, in the same method. Most of those were relaxed by a learned potential and then loosely by DFT, which in a few left the potential's cell as it was.", "In our tests the cohesive energies of 22 transition metals missed by 0.4 eV per atom on average, and a compound carries its elements' errors in proportion.", "The states at the Fermi level are averaged over about 0.1 eV.", "A label such as Sc1 counts that element's sites, in the structure's order.", "The formation energy is relative to hcp Sc (ferromagnetic in r²SCAN, unlike the real metal; the moments lower that metal by about 40 meV per Sc atom), fcc Pd (ferromagnetic in r²SCAN, unlike the real metal; the moments lower that metal by about 10 meV per Pd atom) and diamond Si.", "Our list of phases has no other structure of this formula, so none was compared."], "values": {"formation_energy_eV_per_atom": -0.868, "energy_above_hull_meV_per_atom": 38, "cohesive_energy_eV_per_atom": 4.98, "band_gap_eV": 0.0, "states_at_fermi_level_per_eV_per_atom": 0.6, "unenhanced_sommerfeld_coefficient_mJ_per_K2_per_mol_of_atoms": 1.42, "density_g_per_cm3": 6.42, "volume_Å3_per_atom": 17.89, "magnetic_order": "none", "dimensions_of_bonding": 3, "is_polar": false, "nearest_neighbours_Å": {"Sc–Pd": 2.85, "Sc–Si": 2.86}, "neighbours": {"Sc1": "6 Pd (4 at 2.85 and 2 at 2.86 Å), 2 Si at 2.86 Å and 6 Sc (1 at 3.28, 4 at 3.30 and 1 at 3.31 Å)", "Sc2": "7 Pd (6 at 2.85 and 1 at 2.86 Å), 1 Si at 2.86 Å and 6 Sc (1 at 3.29 and 5 at 3.30 Å)", "Pd1": "8 Sc at 2.85 Å, 2 Si at 3.29 Å and 4 Pd at 3.30 Å", "Pd2": "8 Sc (6 at 2.85 and 2 at 2.86 Å) and 6 Pd (4 at 3.29 and 2 at 3.30 Å)", "Pd3": "8 Sc (6 at 2.85 and 2 at 2.86 Å), 2 Si at 3.29 Å and 4 Pd (2 at 3.29 and 2 at 3.31 Å)", "Si": "8 Sc at 2.86 Å and 6 Pd at 3.29 Å"}, "lowest_mixture_of_other_formulas": [{"formula": "ScPd", "space_group": "Pm-3m", "share_of_atoms": 0.796, "formation_energy_eV_per_atom": -0.908, "structure_is_from": "the Materials Project"}, {"formula": "Sc3PdSi3", "space_group": "Pnma", "share_of_atoms": 0.13, "formation_energy_eV_per_atom": -0.949, "structure_is_by_analogy": true}, {"formula": "Sc5Si3", "space_group": "P6_3/mcm", "share_of_atoms": 0.074, "formation_energy_eV_per_atom": -0.81, "structure_is_from": "the Materials Project"}], "energy_above_that_mixture_meV_per_atom": 38}, "structure": {"cell": {"a": 4.66, "b": 13.988, "c": 6.588}, "sites": [["Sc", "4k", 0, 0, 0.2487], ["Sc", "8n", 0, 0.3333, 0.2496], ["Pd", "2b", 0.5, 0, 0], ["Pd", "4i", 0, 0.1672, 0], ["Pd", "4j", 0, 0.166, 0.5], ["Si", "2c", 0.5, 0, 0.5]], "relaxed_in": "r²SCAN", "before_relaxation": {"source": "a calculated one from the Alexandria database", "space_group": "Cmmm", "cell": {"a": 4.727, "b": 14.186, "c": 6.491}, "sites": [["Sc", "4k", 0, 0, 0.2504], ["Sc", "8n", 0, 0.3335, 0.2501], ["Pd", "2b", 0.5, 0, 0], ["Pd", "4i", 0, 0.167, 0], ["Pd", "4j", 0, 0.1668, 0.5], ["Si", "2c", 0.5, 0, 0.5]]}}, "notes_on_the_results": {"notes": ["The relaxed crystal is itself among the listed phases, one from Alexandria.", "No lower state came from starting with parallel or opposed spins."]}, "run_times": {"relaxation_and_ground_state": ["The learned potential PET-MAD, first guess at the structure, which DFT may not use (12 atoms): 15 s on 4 vCPUs (AMD EPYC).", "r²SCAN single point, 8 runs (12 atoms): from 8 s (144 k-points, light settings) to 59 s (144 k-points, spin-polarised, light settings) on 4 vCPUs, summing to 3.8 min.", "r²SCAN single point, 4 runs (12 atoms): from 9 s (432 k-points) to 14 s (144 k-points, spin-polarised, light settings) on 16 vCPUs (AMD EPYC), summing to 45 s.", "r²SCAN relaxation, 2 runs (12 atoms, 5 steps): 10 s (200 k-points) and 14 s (432 k-points) on 16 vCPUs.", "r²SCAN single point with band energies (12 atoms, 192 k-points, bands at 188 k-points): 13 s on 16 vCPUs (AMD EPYC).", "Together these used 38 vCPU-minutes."]}}